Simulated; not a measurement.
{"formula": "MgS", "space_group": "Fm-3m", "property": "Bader charges", "method": {"name": "r²SCAN, with Bader's analysis of the density", "program": "our DFT code", "known_error": "In our tests on over 100 crystals, our DFT code's and VASP's mean charges of an element differed by 0.01 e in the median, and by about 0.3 e at most, in perchlorates, where our DFT code's match a calculation with all the electrons."}, "notes": ["A Bader charge is not an oxidation state: in a salt it's usually smaller, and in an alloy it also counts how the atoms share the space.", "Our own script averages the atoms' charges, and gives any maximum of the density on a bond between two like atoms of a non-metal or metalloid to those atoms.", "The remaining notes are on the crystal's structure and ground state.", "The gap in r²SCAN is typically 20 to 30% too narrow, by our tests."], "caution": "The crystal's structure or ground state is in some doubt; see the notes after the results.", "structure": {"cell": {"a": 5.204}, "sites": [["Mg", "4a", 0, 0, 0], ["S", "4b", 0.5, 0.5, 0.5]], "relaxed_in": "r²SCAN", "starting_structure": "a measured one from the Crystallography Open Database"}, "values": {"mean_charges_e": {"Mg": 1.71, "S": -1.71}, "mean_basin_volumes_Å3": {"Mg": 5.6, "S": 29.6}}, "ground_state": {"method": "r²SCAN", "program": "our DFT code", "energy_above_hull_meV_per_atom": 0, "magnetic_order": "none"}, "notes_on_the_results": {"notes": ["The remaining notes are on the crystal's structure and ground state.", "Learned potentials relaxed some other structures of this formula and put them higher, and DFT didn't calculate them, so one may still be lower."]}, "run_times": {"this_property": ["Our DFT code, r²SCAN single point with Bader charges (2 atoms, 1,024 k-points): 1 s on 4 vCPUs (Intel Xeon)."]}}